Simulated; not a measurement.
{"formula": "LuAgSi", "space_group": "P-62m", "property": "core-level shift in X-ray photoemission", "of": {"line": "Lu 4d", "reference": "lutetium, in space group 194"}, "method": {"name": "r²SCAN without spin–orbit coupling, with a core electron lifted to the Fermi level on one atom in a supercell of 81 atoms, and the valence electrons relaxed (ΔSCF). Our own script subtracts the reference crystal's result", "program": "VASP 6.6.1", "known_error": "We have set no line of Lu against a measurement, and it may miss by more than other elements' did. In our tests on 43 lines of metals it missed the measured shifts by 0.3 eV on average, and Pd's and Pt's in intermetallics were about 0.6 too high."}, "notes": ["A positive shift is a higher binding energy than the reference's. The initial-state part is from the level's depth in the ground state, and the screening part is positive where the hole is screened less well than in the reference. Satellites, vibrations and surfaces are left out.", "The level's depth is from the crystal's own cell, and the screening part from two runs of the supercell with the same settings, with the hole and without. There the hole's atom is a species of its own, and the others may have softer PAW files.", "The reference was calculated at its structure as relaxed in r²SCAN."], "caution": "The crystal's structure or ground state is in some doubt; see the notes after the results.", "structure": {"cell": {"a": 6.908, "c": 4.108}, "sites": [["Lu", "3f", 0.4188, 0, 0], ["Ag", "3g", 0.7488, 0, 0.5], ["Si", "1a", 0, 0, 0], ["Si", "2d", "1/3", "2/3", 0.5]], "relaxed_in": "r²SCAN", "starting_structure": "a calculated one from the Materials Project"}, "values": {"binding_energy_shift_eV": 0.42, "initial_state_part_eV": 0.16, "screening_part_eV": 0.26, "counted_from": "the Fermi level", "reference_counted_from": "the Fermi level"}, "ground_state": {"method": "r²SCAN", "program": "our DFT code", "energy_above_hull_meV_per_atom": 0, "magnetic_order": "none"}, "notes_on_the_results": {"notes": ["Only the shift is given, since we have no measured line of the reference to set a scale.", "The remaining notes are on the crystal's structure and ground state.", "Learned potentials relaxed some other structures of this formula and put them higher, and DFT didn't calculate them, so one may still be lower."]}, "run_times": {"this_property": ["VASP, r²SCAN ground state with its core levels, 2 runs: 84 s (2 atoms, 4,332 k-points) and 2.7 min (9 atoms, 588 k-points) on 16 vCPUs.", "VASP, r²SCAN ΔSCF core-level binding energy from a ground state and a core-hole run, 2 runs (3×3×3 k-mesh): 24 min (36 atoms) and 54 min (81 atoms) on 16 vCPUs.", "Together these used 22 vCPU-hours.", "Its runs, timed or not, include those on its reference."]}}